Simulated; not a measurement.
{"formula": "Nb3Mn8Rh", "space_group": "P3m1", "property": "altermagnetism and spin splitting", "method": {"name": "r²SCAN", "program": "dft", "known_error": "Its classing of a given order agreed with a second analysis for all 137 antiferromagnets in our tests, so it is as sure as the calculated order and structure."}, "notes": ["The remaining notes are on the crystal's structure and ground state.", "r²SCAN can give a metal moments that are too large, or that the real one lacks, and can choose the wrong order.", "r²SCAN's large moments on Mn made several metals' volumes over 5% too large in our tests."], "caution": "The crystal's structure or ground state is in some doubt; see the notes after the results.", "structure": {"cell": {"a": 5.004, "c": 7.96}, "sites": [["Nb", "1a", 0, 0, 0], ["Nb", "1a", 0, 0, 0.3577], ["Nb", "1b", "1/3", "2/3", 0.5087], ["Mn", "1c", "2/3", "1/3", 0.4319], ["Mn", "1c", "2/3", "1/3", 0.9326], ["Mn", "3d", 0.4942, 0.5058, 0.1809], ["Mn", "3d", 0.8389, 0.1611, 0.6846], ["Rh", "1b", "1/3", "2/3", 0.8663]], "relaxed_in": "r²SCAN", "starting_structure": "a calculated one from the Alexandria database"}, "values": {"is_altermagnet": false, "largest_spin_moment_within_a_sphere_μB": 3.12}, "ground_state": {"method": "r²SCAN", "program": "dft", "energy_above_hull_meV_per_atom": 80, "magnetic_order": "antiferromagnetic"}, "notes_on_the_results": {"notes": ["In the calculated order, spins are opposed in 2/3 of the Mn3–Mn3 pairs at 2.42 Å and in 2/3 of the Mn4–Mn4 pairs at 2.42 Å. An element's sites are numbered as they come in the structure. The real crystal's pattern can be another.", "It isn't an altermagnet, since a translation takes one spin's atoms to the other's, which makes the two spins' bands the same at every k-point. None of the orders that were searched is one.", "The remaining notes are on the crystal's structure and ground state.", "A non-collinear magnetic order, of which none was calculated, is likely to be lower.", "In its magnetic order, a distortion strains the crystal by up to 1.3% and shifts atoms by up to 0.09 Å, which is averaged out in the structure that is given."]}}